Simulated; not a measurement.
{"material": "amorphous SiO₂/largely crystalline HfO₂ with an oxide layer of 50% Dy and 50% Zr, at 10.9×10¹⁴ cations/cm²", "family": "thinner and thicker dipole layers between amorphous silica and largely crystalline hafnia", "design": {"dopant": "Dy", "codopant": "Zr", "share": 50, "cations": 12}, "added_cations_1e14_per_cm2": {"Dy": 5.44, "Zr": 5.44}, "method": "Learned potentials made this structure. NEP89 quenched the two films, and PET-MAD relaxed them, and then, with every mass set to 25 u, melted the middle of the stack at 5000 K, held it at 3200 K for 4.5 ps, cooled it to 1400 K in 9 ps and then to 100 K, and relaxed it. r²SCAN in our DFT code at 500 eV (PAW, Γ point, dipole correction) then relaxed it for up to 12 steps, towards 0.12 eV/Å. Atoms tagged 0 stayed where the potentials put them, and those tagged 2 moved as one body. The undoped stacks' and crystalline oxides' values were calculated beforehand in our DFT code, with the same PAW files. A threshold shift is the vacuum step of a blank, which is the same stack with a layer of HfO₂, less this stack's. The learned potential is poor for open 4f shells, so it melted Y in place of Dy, and only the DFT relaxation tells the two apart. There Dy is trivalent, with its 4f electrons held in the core, so their levels are left out of the gap. The blank's layer has as many cations as this one. What HSE06 adds to the blank is taken from a blank with eight. No cell was tested for whether bonds still join the silica to the hafnia.", "check_against_measurements": "At this dose the method failed its check. With La, Al and Y, mean shifts from the blank were 0.37 V off, where predicting no shift gives 0.29, though the three came out in the measured order. From the stack with no layer, which wasn't the check's zero, they were 0.20 V off. The measured values were interpolated or scaled from other doses, and the other elements and quantities are unchecked at this one. Measured with Dy alone, in other stacks: about −0.25 V from a 1 nm cap, of which an unknown share reached the interface (Van Elshocht et al., Journal of Vacuum Science and Technology B 27, 209, 2009). No measured shift was compared for Zr.", "limits": "There is no silicon channel, gate metal or fixed charge, and the layer was put at the interface by hand. The potentials have no explicit long-range electrostatics. PET-MAD's energies favour large dipoles more than r²SCAN's do, so it probably exaggerates differences between layers. The slab's free faces can set its gap. The melt's height is fixed by an assumed volume for each oxide, which the added thickness mostly repeats.", "note": "This is one small glass. Its step scatters from glass to glass by 0.6 to 1.2 V, depending on the layer, so only the mean of many is a prediction. A state's shares are as our DFT code divides it among the atoms, and another division would give other shares.", "caution": "Some of these results are doubtful; see the notes after them.", "zero_of_the_shifts": "The blank only adds HfO₂ to HfO₂, which should shift nothing, yet its vacuum step lies 0.41 ± 0.05 V from that of the stack with no layer, for an unknown cause. So the zero of these shifts is unsure by about that much, and those from the blank were mostly more negative than the measured ones. This layer's mean shift is negative from the blank and positive from the stack with no layer, so the calculation doesn't show which way it moves a threshold.", "threshold_shift_of_all_cells_V": {"mean": -0.297, "standard_error": 0.068, "cells": 128, "mean_from_the_stack_with_no_layer": 0.113}, "r2SCAN": {"vacuum_step_hafnia_less_silica_eV": -1.594, "slab_gap_eV": 3.828, "highest_filled_state_shares": {"O": 0.96, "Si": 0.01, "Hf": 0.01, "Zr": 0.01, "Dy": 0.01}, "lowest_empty_state_shares": {"O": 0.44, "Si": 0.0, "Hf": 0.56, "Zr": 0.0, "Dy": 0.0}, "threshold_shift_V": -0.382, "largest_force_left_eV_per_angstrom": 0.115, "dopants": {"Dy": {"effective_coordination_number": 5.84, "oxygen_bond_angstrom": 2.282, "share_of_its_oxygens_on_Si": 0.54, "share_of_its_oxygens_on_Hf": 0.46}, "Zr": {"effective_coordination_number": 5.01, "oxygen_bond_angstrom": 2.072, "share_of_its_oxygens_on_Si": 0.64, "share_of_its_oxygens_on_Hf": 0.24}}, "Si_O_Si_bridges": 35, "oxygens_on_one_Si": 26, "O_O_bonds": 0}, "structure_from_the_learned_potentials": {"cell_angstrom": [10.5, 10.5, 31.0], "elements": "O O Si O Si O O O O O Si Si O O O O O O O Si O O Si O O O O O Si O O O O Si O Si O Si O O Si O O O Si O O O Si O Si Si Si Si Si O O O O O O O O O Si Si Si Si O Si O Si Hf O O O Hf Hf O O O O O O Hf Hf O O O O O O O O O O O O O O O Hf Hf O O Hf Hf O O Hf Hf O O O Hf O O Hf Hf Hf O Hf O O O O O Hf O O Hf Hf O Hf O O O O Hf Hf O O Hf Hf O Zr O Zr Dy O O O O O O Zr O Dy O O O O Zr O O Zr Dy Dy O O O Dy O O Dy Zr O", "tags": "000100110111100000111011001101010000010101100100101111111100111110000000112212212121222121111221222222112111122221221122112121122211211112121112111111111111111111111111111111111", "positions_angstrom": [[3.497, 2.172, 6.455], [4.709, 10.22, 8.782], [0.591, 2.062, 8.816], [5.892, 0.102, 11.106], [2.102, 1.363, 6.465], [1.678, 7.81, 5.357], [0.87, 1.94, 10.398], [4.614, 4.669, 13.101], [9.574, 1.588, 8.473], [8.661, 0.554, 10.716], [6.067, 3.388, 9.353], [9.272, 7.38, 16.652], [5.566, 3.815, 10.834], [1.025, 2.388, 5.799], [9.637, 4.157, 6.548], [4.038, 8.484, 6.009], [7.383, 0.137, 8.424], [5.687, 0.768, 6.615], [8.25, 6.585, 13.142], [4.227, 4.462, 11.513], [0.424, 5.903, 13.012], [10.448, 8.305, 9.09], [4.584, 10.014, 10.384], [7.42, 2.562, 9.507], [1.365, 6.654, 7.737], [8.922, 6.267, 8.168], [7.97, 8.102, 9.967], [2.303, 7.728, 10.014], [2.509, 8.99, 6.115], [3.221, 0.155, 10.854], [2.26, 10.498, 5.59], [2.967, 3.494, 11.63], [4.19, 7.248, 8.385], [8.236, 1.189, 9.292], [9.948, 6.637, 5.822], [6.011, 10.142, 7.756], [7.526, 5.428, 6.128], [3.85, 7.26, 9.967], [5.747, 3.474, 6.529], [4.739, 8.392, 10.71], [4.978, 2.168, 7.069], [6.072, 7.376, 14.215], [9.58, 6.277, 10.746], [4.911, 2.234, 8.712], [9.001, 5.64, 6.676], [5.644, 2.284, 16.33], [5.216, 6.1, 6.489], [1.629, 1.094, 8.013], [9.538, 5.777, 12.288], [0.963, 3.523, 8.176], [7.656, 7.859, 14.032], [9.233, 7.223, 9.455], [6.968, 3.067, 15.823], [4.902, 8.25, 15.091], [4.19, 2.79, 16.896], [4.012, 5.851, 10.719], [5.139, 9.85, 14.893], [1.1, 3.677, 17.887], [6.573, 4.87, 8.582], [2.074, 9.091, 7.667], [0.026, 8.638, 14.191], [7.753, 9.163, 13.14], [7.4, 2.776, 14.288], [3.135, 2.334, 15.718], [0.423, 10.166, 14.294], [6.244, 4.941, 6.975], [4.938, 7.596, 7.017], [1.471, 7.997, 8.663], [6.199, 8.6, 7.289], [1.042, 6.544, 6.138], [1.518, 5.007, 5.854], [0.704, 3.779, 6.574], [10.281, 8.176, 21.787], [7.426, 8.654, 21.21], [6.354, 6.538, 23.828], [9.854, 4.015, 23.638], [6.157, 7.125, 21.346], [8.104, 5.422, 24.12], [8.1, 9.302, 25.574], [8.334, 0.696, 19.389], [6.354, 4.013, 23.636], [9.075, 3.82, 19.356], [2.854, 6.537, 23.83], [6.754, 2.123, 20.851], [4.604, 5.423, 24.12], [1.102, 0.175, 24.106], [8.107, 6.863, 25.64], [8.412, 0.4, 21.989], [9.853, 1.294, 23.82], [1.432, 5.068, 21.98], [9.596, 6.472, 21.096], [6.768, 4.707, 15.771], [3.807, 6.577, 18.851], [4.601, 9.302, 25.578], [4.604, 6.862, 25.643], [1.195, 5.933, 19.426], [6.351, 9.266, 23.624], [4.602, 4.049, 25.589], [9.854, 6.54, 23.818], [4.602, 1.607, 25.635], [9.854, 9.268, 23.622], [6.355, 8.012, 25.211], [2.896, 6.289, 20.705], [4.714, 10.457, 21.977], [2.854, 9.263, 23.624], [0.018, 4.833, 20.538], [10.041, 0.711, 20.621], [1.246, 10.418, 15.737], [3.75, 1.999, 18.205], [1.103, 5.423, 24.119], [9.854, 8.01, 25.205], [1.104, 4.049, 25.591], [1.103, 1.606, 25.637], [6.223, 4.101, 19.309], [2.854, 8.012, 25.211], [2.853, 1.289, 23.819], [4.244, 7.982, 21.058], [5.96, 3.911, 21.419], [9.854, 2.756, 25.218], [6.353, 2.755, 25.216], [0.509, 2.625, 20.816], [1.976, 2.251, 19.036], [8.102, 4.048, 25.592], [7.273, 5.461, 21.752], [2.852, 4.013, 23.635], [2.862, 3.966, 20.109], [5.157, 7.726, 16.663], [4.602, 0.173, 24.104], [1.099, 6.861, 25.64], [6.353, 1.29, 23.822], [7.598, 2.596, 19.045], [2.642, 2.994, 21.802], [8.103, 1.606, 25.639], [2.891, 9.679, 21.347], [2.72, 1.226, 20.749], [1.696, 7.794, 21.533], [0.932, 10.302, 21.97], [1.102, 9.301, 25.577], [1.413, 9.446, 17.578], [8.103, 0.176, 24.105], [2.63, 9.229, 19.353], [4.59, 5.535, 21.823], [6.55, 0.096, 21.13], [2.853, 2.755, 25.214], [1.119, 2.772, 13.271], [2.185, 1.482, 11.855], [9.905, 9.176, 20.17], [4.397, 8.693, 18.444], [6.787, 4.835, 13.544], [8.316, 6.565, 17.719], [4.249, 4.39, 17.104], [8.79, 4.305, 12.442], [3.399, 8.107, 14.522], [8.24, 7.922, 15.511], [3.653, 1.658, 13.425], [2.818, 3.578, 14.006], [9.842, 8.689, 17.441], [8.057, 8.682, 19.027], [3.424, 9.927, 17.034], [9.766, 0.736, 13.988], [2.362, 5.077, 15.181], [8.005, 2.797, 17.046], [3.317, 0.232, 14.897], [0.71, 0.679, 18.806], [10.34, 6.28, 16.143], [9.598, 2.705, 13.664], [5.948, 5.743, 17.763], [1.431, 7.041, 14.597], [4.525, 2.801, 22.124], [5.908, 9.867, 19.268], [9.886, 3.564, 15.26], [9.682, 4.394, 17.154], [1.916, 7.664, 16.931], [1.741, 10.493, 13.328], [2.345, 5.574, 17.47], [7.536, 9.552, 11.242], [6.308, 7.197, 19.369]]}, "structure_after_r2SCAN": {"cell_angstrom": [10.5, 10.5, 31.0], "elements": "O O Si O Si O O O O O Si Si O O O O O O O Si O O Si O O O O O Si O O O O Si O Si O Si O O Si O O O Si O O O Si O Si Si Si Si Si O O O O O O O O O Si Si Si Si O Si O Si Hf O O O Hf Hf O O O O O O Hf Hf O O O O O O O O O O O O O O O Hf Hf O O Hf Hf O O Hf Hf O O O Hf O O Hf Hf Hf O Hf O O O O O Hf O O Hf Hf O Hf O O O O Hf Hf O O Hf Hf O Zr O Zr Dy O O O O O O Zr O Dy O O O O Zr O O Zr Dy Dy O O O Dy O O Dy Zr O", "tags": "000100110111100000111011001101010000010101100100101111111100111110000000112212212121222121111221222222112111122221221122112121122211211112121112111111111111111111111111111111111", "positions_angstrom": [[3.497, 2.172, 6.455], [4.709, 10.22, 8.782], [0.591, 2.062, 8.816], [5.862, 0.156, 11.094], [2.102, 1.363, 6.465], [1.678, 7.81, 5.357], [0.836, 1.958, 10.395], [4.586, 4.694, 13.067], [9.574, 1.588, 8.473], [8.649, 0.542, 10.713], [6.067, 3.387, 9.348], [9.259, 7.463, 16.56], [5.565, 3.826, 10.826], [1.025, 2.388, 5.799], [9.637, 4.157, 6.548], [4.038, 8.484, 6.009], [7.383, 0.137, 8.424], [5.687, 0.768, 6.615], [8.256, 6.611, 13.097], [4.216, 4.473, 11.483], [0.423, 5.935, 12.943], [10.448, 8.305, 9.09], [4.565, 10.032, 10.38], [7.415, 2.558, 9.518], [1.365, 6.654, 7.737], [8.922, 6.267, 8.168], [7.941, 8.114, 9.915], [2.307, 7.742, 10.013], [2.509, 8.99, 6.115], [3.178, 0.134, 10.822], [2.26, 10.498, 5.59], [2.949, 3.517, 11.572], [4.19, 7.248, 8.385], [8.236, 1.189, 9.292], [9.948, 6.637, 5.822], [6.011, 10.142, 7.756], [7.526, 5.428, 6.128], [3.855, 7.279, 9.964], [5.747, 3.474, 6.529], [4.75, 8.41, 10.708], [4.978, 2.168, 7.069], [6.058, 7.397, 14.11], [9.563, 6.301, 10.71], [4.911, 2.234, 8.712], [9.001, 5.64, 6.676], [5.615, 2.35, 16.247], [5.216, 6.1, 6.489], [1.629, 1.094, 8.013], [9.529, 5.799, 12.241], [0.963, 3.523, 8.176], [7.645, 7.886, 13.963], [9.22, 7.244, 9.432], [6.942, 3.118, 15.724], [4.897, 8.293, 14.977], [4.167, 2.871, 16.813], [4.018, 5.868, 10.7], [5.133, 9.893, 14.778], [1.04, 3.816, 17.786], [6.573, 4.87, 8.582], [2.074, 9.091, 7.667], [-0.011, 8.69, 14.159], [7.742, 9.197, 13.087], [7.362, 2.819, 14.189], [3.104, 2.402, 15.652], [0.397, 10.217, 14.232], [6.244, 4.941, 6.975], [4.938, 7.596, 7.017], [1.471, 7.997, 8.663], [6.199, 8.6, 7.289], [1.042, 6.544, 6.138], [1.518, 5.007, 5.854], [0.704, 3.779, 6.574], [10.228, 8.326, 21.644], [7.406, 8.782, 21.069], [6.316, 6.723, 23.669], [9.816, 4.2, 23.479], [6.12, 7.273, 21.178], [8.066, 5.608, 23.961], [8.062, 9.487, 25.415], [8.285, 0.823, 19.255], [6.316, 4.199, 23.477], [9.025, 3.955, 19.223], [2.815, 6.722, 23.671], [6.718, 2.268, 20.732], [4.565, 5.609, 23.961], [1.064, 0.36, 23.947], [8.069, 7.048, 25.481], [8.375, 0.548, 21.84], [9.815, 1.48, 23.661], [1.392, 5.233, 21.825], [9.571, 6.622, 20.947], [6.75, 4.762, 15.667], [3.794, 6.678, 18.724], [4.563, 9.488, 25.419], [4.566, 7.047, 25.484], [1.174, 6.089, 19.29], [6.313, 9.451, 23.466], [4.564, 4.234, 25.43], [9.816, 6.726, 23.659], [4.563, 1.792, 25.476], [9.816, 9.454, 23.464], [6.316, 8.198, 25.052], [2.846, 6.454, 20.57], [4.68, 10.614, 21.819], [2.815, 9.449, 23.465], [-0.017, 4.984, 20.38], [10.002, 0.851, 20.475], [1.225, 10.506, 15.659], [3.721, 2.101, 18.132], [1.064, 5.608, 23.96], [9.816, 8.196, 25.046], [1.066, 4.234, 25.432], [1.065, 1.792, 25.478], [6.193, 4.238, 19.173], [2.815, 8.197, 25.052], [2.814, 1.475, 23.66], [4.207, 8.138, 20.884], [5.918, 4.06, 21.277], [9.815, 2.942, 25.059], [6.315, 2.941, 25.058], [0.466, 2.768, 20.652], [1.919, 2.381, 18.907], [8.064, 4.234, 25.434], [7.236, 5.621, 21.584], [2.814, 4.198, 23.476], [2.828, 4.108, 19.97], [5.144, 7.803, 16.548], [4.564, 0.359, 23.945], [1.06, 7.047, 25.481], [6.315, 1.475, 23.663], [7.561, 2.727, 18.926], [2.617, 3.148, 21.664], [8.065, 1.792, 25.48], [2.85, 9.844, 21.198], [2.668, 1.374, 20.635], [1.646, 7.962, 21.399], [0.884, 10.464, 21.818], [1.064, 9.487, 25.418], [1.393, 9.528, 17.477], [8.065, 0.362, 23.946], [2.603, 9.33, 19.22], [4.557, 5.704, 21.676], [6.518, 0.237, 20.978], [2.815, 2.941, 25.055], [1.1, 2.795, 13.224], [2.179, 1.496, 11.825], [9.864, 9.314, 20.023], [4.401, 8.778, 18.345], [6.767, 4.874, 13.45], [8.31, 6.646, 17.628], [4.226, 4.473, 16.992], [8.771, 4.337, 12.367], [3.402, 8.142, 14.404], [8.187, 7.984, 15.45], [3.634, 1.695, 13.368], [2.778, 3.629, 13.955], [9.822, 8.782, 17.332], [8.028, 8.829, 18.879], [3.414, 10.004, 16.917], [9.734, 0.776, 13.919], [2.319, 5.14, 15.1], [7.988, 2.855, 16.937], [3.312, 0.267, 14.834], [0.69, 0.792, 18.673], [10.319, 6.368, 16.033], [9.575, 2.737, 13.57], [5.923, 5.848, 17.629], [1.429, 7.107, 14.503], [4.491, 2.962, 22.004], [5.888, 9.997, 19.132], [9.841, 3.644, 15.145], [9.631, 4.5, 17.026], [1.891, 7.756, 16.804], [1.714, 10.512, 13.261], [2.326, 5.666, 17.364], [7.485, 9.559, 11.199], [6.259, 7.369, 19.2]]}, "notes_on_the_results": {"known_limit": "Where our DFT code holds a lanthanide's 4f shell in the core, it uses pslibrary's PAW files with an added f projector. That projector was set by agreement with VASP, so a repeat in VASP isn't wholly independent. "}, "run_times": ["melt and quench of 2 cells with the learned potential PET-MAD, 64 runs (177 atoms): 2,281 to 5,021 s each on 4 vCPUs (AMD EPYC, Intel Xeon).", "r²SCAN relaxation in our DFT code, 128 runs (177 atoms): 111 to 1,542 s each on 16 vCPUs (AMD EPYC, Intel Xeon).", "HSE06 single point in our DFT code, 4 runs (177 atoms): 526 to 774 s each on 16 vCPUs (AMD EPYC)."]}